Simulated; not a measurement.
{"formula": "LaAl3Br12", "space_group": "P3_121", "property": "relaxed structure and formation energy", "method": {"name": "r²SCAN+rVV10", "program": "dft", "known_error": "On crystals of molecules or chains in our tests, it missed measured formation enthalpies by 0.07 eV per atom and volumes by 3% on average. Its competing phases and elements may have used any of our builds. Put on one zero, their energies agreed within 0.13 meV per atom in nine of ten, but about one magnetic run in fifty ended in another state."}, "notes": ["The hull is built from a list of measured and predicted phases of these elements, in the same method. Most of those were relaxed by a learned potential and then loosely by DFT, which in a few left the potential's cell as it was.", "A label such as Al1 counts that element's sites, in the structure's order.", "The formation energy is relative to double hcp La, fcc Al and solid Br₂.", "Our list of phases has no other structure of this formula, so none was compared.", "The gap of a halide in r²SCAN+rVV10 is typically 25 to 35% too narrow, by our tests."], "structure": {"cell": {"a": 10.3, "c": 18.473}, "sites": [["La", "3a", 0.276, 0, "1/3"], ["Al", "3b", 0.8919, 0, "5/6"], ["Al", "6c", 0.3126, 0.6834, 0.6091], ["Br", "6c", 0.0314, 0.7807, 0.0645], ["Br", "6c", 0.0773, 0.876, 0.472], ["Br", "6c", 0.0809, 0.5111, 0.5527], ["Br", "6c", 0.1136, 0.4162, 0.9806], ["Br", "6c", 0.2146, 0.4958, 0.2036], ["Br", "6c", 0.2386, 0.6986, 0.3778]], "relaxed_in": "r²SCAN+rVV10", "before_relaxation": {"source": "a calculated one from the Materials Project", "space_group": "P3_121", "cell": {"a": 10.758, "c": 19.128}, "sites": [["La", "3a", 0.2706, 0, "1/3"], ["Al", "3b", 0.9001, 0, "5/6"], ["Al", "6c", 0.3028, 0.6712, 0.6129], ["Br", "6c", 0.0292, 0.7942, 0.0661], ["Br", "6c", 0.075, 0.8786, 0.4697], ["Br", "6c", 0.0836, 0.4988, 0.556], ["Br", "6c", 0.1389, 0.4225, 0.9841], ["Br", "6c", 0.2257, 0.5047, 0.2116], ["Br", "6c", 0.2338, 0.7095, 0.3763]]}}, "values": {"formation_energy_eV_per_atom": -1.496, "energy_above_hull_meV_per_atom": 14, "cohesive_energy_eV_per_atom": 3.57, "band_gap_eV": 3.34, "gap_is_direct": true, "least_direct_gap_eV": 3.34, "density_g_per_cm3": 3.46, "volume_Å3_per_atom": 35.36, "magnetic_order": "none", "dimensions_of_bonding": 1, "is_polar": false, "nearest_neighbours_Å": {"Al–Br": 2.26, "La–Br": 3.0}, "neighbours": {"La": "8 Br at 3.00 to 3.15 Å", "Al1 and Al2": "4 Br at 2.26 to 2.39 Å [AlBr₄ tetrahedron, angles 100 to 118°]", "Br1, Br2, Br3 and Br6": "1 Al at 2.31 to 2.39 Å and 1 La at 3.00 to 3.15 Å", "Br4 and Br5": "1 Al at 2.26 Å"}, "shortest_distances_of_other_pairs_Å": {"La–Al": 3.95}, "lowest_mixture_of_other_formulas": [{"formula": "AlBr3", "space_group": "C2/m", "share_of_atoms": 0.75, "formation_energy_eV_per_atom": -1.246, "structure_is_by_analogy": true}, {"formula": "LaBr3", "space_group": "P6_3/m", "share_of_atoms": 0.25, "formation_energy_eV_per_atom": -2.301, "structure_is_from": "the Materials Project"}], "energy_above_that_mixture_meV_per_atom": 14}, "notes_on_the_results": {"notes": ["DFT reaches this structure both by itself and after a learned potential has taken the relaxation's first steps. No distortion of lower symmetry was looked for, except any that an order of spins or orbitals brings, so the crystal may be unstable against one.", "Through its 8 Br, La shares edges with 4 Al. Through its 4 Br, Al1 shares edges with 2 La. Through its 4 Br, Al2 shares an edge with 1 La.", "The strongest bonds, judged by their lengths, form chains, and the shortest contact between those is Br–Br at 3.70 Å.", "The AlBr₃ in the mixture lies 26 meV per atom below a measured form, which is in space group P2_1/c (COD 1557154).", "The relaxed crystal is itself among the listed phases, one from the Materials Project, and the Materials Project or the COD lists a sample in its space group.", "No moments survive from a start with parallel spins.", "The band gap is direct, at K."]}, "run_times": {"relaxation_and_ground_state": ["The learned potential PET-MAD, first guess at the structure, which DFT may not use (48 atoms): 14 s on 4 vCPUs (AMD EPYC).", "r²SCAN+rVV10 single point, 2 runs (48 atoms, 9 k-points, spin-polarised): 21 to 22 s each on 16 vCPUs (AMD EPYC).", "r²SCAN+rVV10 relaxation, 3 runs (48 atoms): from 24 s (36 k-points, 2 steps) to 27 s (4 k-points, 8 steps) on 16 vCPUs (AMD EPYC), summing to 77 s.", "r²SCAN+rVV10 single point with band energies, 2 runs (48 atoms, 9 k-points): 17 s (bands at 4 k-points) and 38 s (bands at 15 k-points) on 16 vCPUs (AMD EPYC).", "Together these used 48 vCPU-minutes."]}}